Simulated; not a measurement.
{"formula": "SrSe", "space_group": "Fm-3m", "property": "the optical frequencies, with the atoms that move in each", "method": {"name": "lattice dynamics at Γ, starting from the crystal as relaxed in BEEF-vdW", "program": "VASP 6.6.1", "run_in": "BEEF-vdW", "as_run": ["VASP calculated the vibrations at Γ from displacements in BEEF-vdW, for the relaxed crystal."], "in_general": "The harmonic frequencies at the zone centre of the primitive cell are calculated in the ground state's own method and magnetic order, for a metal or an insulator. They leave out the longitudinal shift, anharmonicity and the rest of the zone, so they can't show that a crystal is stable. Against 15 or more crystals' measurements, r²SCAN's and HSE06's highest frequency was typically 2 or 3% off, more if soft. Our DFT code gives the force constants, or VASP the forces on displaced atoms, from which our own scripts take them. The scripts impose the crystal's symmetry and the acoustic sum rule, and find the modes."}, "notes": ["VASP calculated the vibrations at Γ from displacements in BEEF-vdW, for the relaxed crystal."], "values": {"lowest_optical_vibration_at_Γ_in_cm⁻¹": 124, "highest_vibration_at_Γ_without_the_longitudinal_shift_in_cm⁻¹": 124}, "structure": {"cell": {"a": 6.343}, "sites": [["Sr", "4a", 0, 0, 0], ["Se", "4b", 0.5, 0.5, 0.5]], "relaxed_in": "BEEF-vdW", "starting_structure": "a measured one from the Crystallography Open Database"}, "notes_on_the_results": {"notes": ["Optical vibrations at Γ in cm⁻¹: 124 (×3). Its kinetic energy is 53% Se and 47% Sr. In a polar crystal these are the transverse frequencies.", "Each element's frequency in cm⁻¹, if one of its atoms moved in every primitive cell, all in step, with the other atoms held, as a root mean square over sites and directions: Sr 85 and Se 90. The root mean square of all the frequencies at Γ, with the three acoustic ones as zero, is 87 cm⁻¹."]}, "run_times": {"this_calculation": ["VASP, BEEF-vdW forces in one displaced cell for Γ phonons, 2 runs (2 atoms, 5×5×5 k-mesh): 32 to 38 s each on 16 vCPUs."]}}